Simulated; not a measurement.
{"formula": "LuYO2(O2)", "space_group": "Cm", "property": "spontaneous polarisation and its reversal", "method": {"name": "r²SCAN, by the Berry phase along a path from a relaxed non-polar structure, at 0 K", "program": "The DFT code, with our own scripts for that structure, the path, the branch and the barrier", "known_error": "In our tests on 22 ferroelectric phases, the polarisation at 0 K was typically 28% from the one measured at finite temperature and usually too high, by half or more in all five with barriers under 5 meV per atom. At worst it was 6.6 times the measured one in SrBi₂Ta₂O₉ and 3.5 times in Sn₂P₂S₆, or 1.9 and 2.3 times other published values, which we took up only after seeing those misses. No measurement tests the barrier or the field."}, "notes": ["The polarisation by this route is the change from the reference, a non-polar structure halfway to the reversed crystal, on the one branch that the Berry phase follows over 7 points of a path from there to the crystal, which are interpolated and not relaxed. It is the charge that this route carries, and one that moves other atoms, or turns whole molecules, can give another size or the opposite sign.", "The components add as vectors along the cell's oblique axes, and so aren't projections.", "The reference was relaxed with its symmetry held, and is given with its own axes, origin and order of sites.", "The shifts of the crystal's sites run from the reference to the crystal, and are measured from the mean of the O atoms.", "Of two far references that were found, DFT was given only the one that a learned potential, PET-OMat, chose after relaxing each itself. No value here is the potential's.", "The remaining notes are on the crystal's structure and ground state.", "The gap in r²SCAN is typically 20 to 30% too narrow, by our tests."], "caution": "Some of these results are doubtful; see the notes after them.", "structure": {"cell": {"a": 6.77, "b": 3.65, "c": 6.103, "beta": 96.04}, "sites": [["Lu", "2a", 0, 0, 0], ["Y", "2a", 0.3635, 0, 0.457], ["O", "2a", 0.0346, 0, 0.3693], ["O", "2a", 0.327, 0, 0.0773], ["O", "2a", 0.5872, 0, 0.7842], ["O", "2a", 0.7745, 0, 0.6817]], "relaxed_in": "r²SCAN", "starting_structure": "a calculated one from the Alexandria database"}, "values": {"spontaneous_polarisation_μC_per_cm2": null, "switching_barrier_upper_bound_meV_per_atom": 220, "polar_well_depth_upper_bound_meV_per_atom": 181, "ideal_switching_field_upper_bound_MV_per_cm": null, "polarisation_by_this_route_μC_per_cm2": 102, "its_components_along_the_axes_μC_per_cm2": {"a": 72.8, "c": -63.5}, "quanta_between_branches_μC_per_cm2": {"a": 145, "c": 130}, "shifts_along_the_polarisation_Å": {"Lu": 0.27, "Y": -0.27, "O1": -0.33, "O2": -0.17, "O3": 0.85, "O4": -0.36}, "reference_band_gap_eV": 2.51, "reference_energy_above_the_crystal_meV_per_atom": 181, "reference_structure": {"space_group": "C2/m", "cell": {"a": 6.019, "b": 4.166, "c": 6.227, "beta": 101.38}, "sites": [["Lu", "2a", 0, 0, 0], ["Y", "2d", 0, 0.5, 0.5], ["O", "4i", 0.1311, 0, 0.3482], ["O", "4i", 0.407, 0, 0.0728]]}}, "ground_state": {"method": "r²SCAN", "program": "dft", "energy_above_hull_meV_per_atom": 17, "magnetic_order": "none"}, "notes_on_the_results": {"notes": ["The polarisation is given as this route's and not as the crystal's, since the crystal nearly has a centre of symmetry but for the order of its elements. The route takes ions to other sites, and the crystal's own distortion may give far less.", "The path has a hump, 53% of the way from the crystal to the reference. It may be far smaller or absent on a better path, and another route could be easier. Without the hump, the barrier would be the reference's own height.", "No switching field is given, since that needs a clear barrier, and a polarisation that is sizeable and grows steadily all along the path.", "The path has a gap at every point that was calculated.", "The search went on to far references, which take a large shear, or a shift of over 1.2 Å for some atom or 0.56 Å as a root mean square. Their paths' values are printed only for comparison, since a real crystal may well not switch by so long a route.", "A far one, in space group P-1, lies 635 meV per atom above the crystal. Its unrelaxed path's barrier is 635 meV per atom, and it carries 72.8 μC/cm²."]}, "run_times": {"this_property": ["r²SCAN relaxation, 3 runs (6 atoms): from 9 s (120 k-points, 2 steps) to 20 s (144 k-points, 16 steps) on 4 vCPUs (AMD EPYC), summing to 42 s.", "r²SCAN relaxation (6 atoms, 252 k-points, 2 steps): 6 s on 16 vCPUs (AMD EPYC).", "r²SCAN single point, 2 runs (6 atoms): 9 s (500 k-points) and 15 s (540 k-points) on 4 vCPUs (AMD EPYC).", "r²SCAN single point with band energies, 5 runs (6 atoms): from 5 s (120 k-points, bands at 45 k-points) to 10 s (120 k-points, bands at 234 k-points) on 4 vCPUs (AMD EPYC), summing to 37 s.", "r²SCAN single point with band energies (6 atoms, 280 k-points, bands at 831 k-points): 10 s on 16 vCPUs (AMD EPYC).", "r²SCAN single point with Berry-phase polarisation, 7 runs (6 atoms, 196 k-points): 11 to 25 s each on 4 vCPUs (AMD EPYC), summing to 2.0 min.", "r²SCAN single point with Berry-phase polarisation, 10 runs (6 atoms, 1,568 k-points): 27 to 55 s each on 16 vCPUs (AMD EPYC), summing to 7.0 min.", "The learned potential PET-OMat, screening of polarisation-switching paths (6 atoms, 2 paths): 14 s on 4 vCPUs (AMD EPYC).", "Together these used 2.2 vCPU-hours."]}}